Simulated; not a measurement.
{"formula": "Y8Ge3PS4", "space_group": "R-3m", "property": "orbital make-up of the electronic states", "method": {"name": "r²SCAN, with Löwdin's projections of the states", "program": "our DFT code", "known_error": "In our tests on 61 crystals, our DFT code and VASP agreed within 0.05 eV on a centre and 1 point on a share nine times in ten, but another choice of orbitals often changes a share by 10 to 60% of itself, and typically moves a centre by 0.1 eV, or by 0.3 for an early metal's d and 0.7 for a metal's p."}, "notes": ["Our DFT code projects the states on free atoms' orbitals, made orthogonal by Löwdin's method, and our own script averages over energy, so counts and shares are approximate.", "A shell's centre is the mean energy of the middle 80% of its filled states, over all its element's atoms, and its marks are the means around their 10% and 90% points. Its count includes its share of the bonds, so a formally empty shell has one too.", "Energies are from the Fermi level, and states are counted down to −17 eV. A shell may have gaps between its marks, so its centre is a mean and needn't be a level. Weight in a distant band can pull a mark far out, and the centre too.", "Densities of states are of both spins, and are converged to about 5%, except beside narrow peaks and in dips. Those at the Fermi level are averaged over about 0.1 eV, so beside a steep edge they take in its tail.", "The rest of the states lies in shells that aren't named, such as most elements' outer s, or in no orbital, as between the atoms. Most metals' empty p shells aren't projected on, so their neighbours' counts and shares take in part of that weight.", "The d shell of Y is wide enough to take in part of the neighbours' states, so its weight in the filled states and at the Fermi level can be too high."], "structure": {"cell": {"a": 8.082, "c": 19.738}, "sites": [["Y", "6c", 0, 0, 0.2489], ["Y", "18h", 0.1663, 0.8337, 0.5811], ["Ge", "9d", 0.5, 0, 0.5], ["P", "3b", 0, 0, 0.5], ["S", "3a", 0, 0, 0], ["S", "9e", 0.5, 0, 0]], "relaxed_in": "r²SCAN", "starting_structure": "a calculated one from the Alexandria database"}, "values": {"filled_shells": {"Y 4d": {"electrons_per_atom": 2.0, "centre_eV": null, "lower_mark_eV": null, "upper_mark_eV": -0.8}, "Ge 4s": {"electrons_per_atom": 1.3, "centre_eV": -8.16, "lower_mark_eV": -8.5, "upper_mark_eV": -7.1}, "Ge 4p": {"electrons_per_atom": 3.2, "centre_eV": -1.66, "lower_mark_eV": -3.1, "upper_mark_eV": -0.8}, "P 3p": {"electrons_per_atom": 4.0, "centre_eV": -3.0, "lower_mark_eV": -3.9, "upper_mark_eV": -2.0}, "S 3p": {"electrons_per_atom": 4.7, "centre_eV": -4.73, "lower_mark_eV": -5.5, "upper_mark_eV": -3.6}}, "states_at_the_fermi_level_per_eV_per_atom": 0.17, "mean_states_per_eV_per_atom_in_ranges_from_the_fermi_level": {"−1.5 to 0 eV": 0.37, "−0.3 to 0 eV": 0.16, "0 to 0.3 eV": 0.19, "0 to 1.5 eV": 0.33}, "shares_at_the_fermi_level_percent": {"Y 4d": 73, "Ge 4p": 15, "S 3p": 6, "P 3p": 2, "the rest": 5}, "states_at_the_fermi_level_per_eV_per_atom_of_its_element": {"Y 4d": 0.24, "Ge 4s": 0.001, "Ge 4p": 0.14, "P 3p": 0.043, "S 3p": 0.04}}, "ground_state": {"method": "r²SCAN", "program": "our DFT code", "energy_above_hull_meV_per_atom": 18, "magnetic_order": "none"}, "notes_on_the_results": {"notes": ["Part of Y 4d lies far down, among the s bands, which pull its lower mark down to −9.0 eV, and can pull its centre too, which comes out at −3.16 eV, so neither is given as a value.", "Within 1.5 eV of the Fermi level the density of states, per eV and atom and averaged over about 0.1 eV, is highest (0.96) at the lower end of that range. Within 1.5 eV of the Fermi level it is lowest (0.093) at −0.40 eV."]}, "run_times": {"this_property": ["Our DFT code, r²SCAN single point with density of states (16 atoms, 6×6×6 k-mesh, 10×10×10 k-mesh for the density of states): 36 s on 16 vCPUs (AMD EPYC)."]}}